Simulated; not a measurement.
{"formula": "Li2AgCuS2", "space_group": "Ibam", "property": "effective masses", "method": {"name": "r²SCAN without spin–orbit coupling or phonons, as the bare bands' conductivity masses, averaged over each edge's carriers at 300 K", "program": "The DFT code and BoltzTraP2 26.3.1", "known_error": "In our tests against HSE06 with spin–orbit coupling, r²SCAN's mean masses were 8% off for the electrons of 12 semiconductors and 13% off for the holes of nine, which were mostly too light."}, "notes": ["A carrier's mass is the harmonic mean over directions.", "The distance to the next band is the least at one k-point, among the states within 0.1 eV of the edge.", "Coordinates of k are in the reciprocal axes of the conventional cell.", "The remaining notes are on the crystal's structure and ground state.", "r²SCAN puts Cu's and Ag's filled d levels too high, so such a compound's gap is typically 0.6 to 1.1 eV too narrow, and can close."], "structure": {"cell": {"a": 5.652, "b": 11.677, "c": 6.148}, "sites": [["Li", "8g", 0, 0.2539, 0.25], ["Ag", "4a", 0, 0, 0.25], ["Cu", "4d", 0.5, 0, 0], ["S", "8j", 0.2516, 0.1411, 0]], "relaxed_in": "r²SCAN", "starting_structure": "a calculated one, made by putting other elements into a structure from the Materials Project or the Crystallography Open Database and relaxing it with the learned potential PET-OMat"}, "values": {"electron_mass_mₑ": 0.5, "electron_masses_by_direction_mₑ": {"along a": 0.43, "along b": 0.52, "along c": 0.57}, "electron_density_of_states_mass_mₑ": 0.5, "effective_density_of_conduction_states_at_300_K_per_cm3": 8.9e+18, "conduction_bottom_at": "Γ", "distance_to_the_next_conduction_band_eV": 0.43, "hole_mass_mₑ": 1.0, "hole_masses_by_direction_mₑ": {"along a": 0.88, "along c": 0.98, "along b": 1.3}, "hole_density_of_states_mass_mₑ": 1.6, "effective_density_of_valence_states_at_300_K_per_cm3": 5.3e+19, "valence_top_at": "zone-boundary point k = (0.5, 0.5, 0)", "distance_to_the_next_valence_band_eV": 0.28}, "ground_state": {"method": "r²SCAN", "program": "dft", "energy_above_hull_meV_per_atom": 29, "magnetic_order": "none"}, "run_times": {"this_property": ["r²SCAN single point with band energies, 2 runs (12 atoms, 48 k-points): 11 s (bands at 13 k-points) and 16 s (bands at 54 k-points) on 4 vCPUs (Intel Xeon).", "r²SCAN single point with band energies, 4 runs (12 atoms, 48 k-points): from 11 s to 17 s (both of those: bands at 320 k-points) on 16 vCPUs (Intel Xeon), summing to 59 s.", "BoltzTraP2, band interpolation and Boltzmann transport (12 atoms, 4 bands, 481 irreducible k-points): 14 s on 4 vCPUs (AMD EPYC).", "Together these used 18 vCPU-minutes."]}}